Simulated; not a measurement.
{"formula": "C5H5AlBr3N", "space_group": "P2_1/c", "property": "Bader charges", "method": {"name": "r²SCAN+rVV10, with Bader's analysis of the density", "program": "our DFT code", "known_error": "In our tests on over 100 crystals, our DFT code's and VASP's mean charges of an element differed by 0.01 e in the median, and by about 0.3 e at most, in perchlorates, where our DFT code's match a calculation with all the electrons."}, "notes": ["Sites are numbered by element in the order of the structure's list, and are given only where an element's atoms differ by 0.05 e or more.", "A Bader charge is not an oxidation state: in a salt it's usually smaller, and in an alloy it also counts how the atoms share the space.", "Our own script averages the atoms' charges, and gives any maximum of the density on a bond between two like atoms of a non-metal or metalloid to those atoms.", "The remaining notes are on the crystal's structure and ground state.", "In a crystal of molecules, the gap in r²SCAN+rVV10 was typically 35 to 45% narrower than by G₀W₀ in our tests."], "structure": {"cell": {"a": 6.618, "b": 16.008, "c": 10.114, "beta": 116.87}, "sites": [["N", "4e", 0.2283, 0.1972, 0.2203], ["H", "4e", 0.1088, 0.7128, 0.4302], ["H", "4e", 0.1048, 0.5379, 0.7147], ["H", "4e", 0.2026, 0.5624, 0.4368], ["H", "4e", 0.4393, 0.6703, 0.1303], ["H", "4e", 0.4956, 0.0179, 0.3712], ["Al", "4e", 0.3054, 0.1864, 0.7182], ["C", "4e", 0.0182, 0.1675, 0.1359], ["C", "4e", 0.0314, 0.5836, 0.3678], ["C", "4e", 0.1399, 0.0283, 0.2167], ["C", "4e", 0.3565, 0.0589, 0.304], ["C", "4e", 0.3946, 0.1436, 0.304], ["Br", "4e", 0.029, 0.1248, 0.5126], ["Br", "4e", 0.3379, 0.1266, 0.9325], ["Br", "4e", 0.3494, 0.6865, 0.7841]], "relaxed_in": "r²SCAN+rVV10", "starting_structure": "a measured one from the Crystallography Open Database"}, "values": {"mean_charges_e": {"N": -1.56, "H": 0.11, "Al": 2.4, "C": 0.2, "Br": -0.79}, "charges_of_unlike_sites_e": {"C1": 0.49, "C2": 0.02, "C3": -0.02, "C4": 0.01, "C5": 0.49}, "mean_basin_volumes_Å3": {"N": 14.1, "H": 6.3, "Al": 4.9, "C": 11.2, "Br": 42.2}}, "ground_state": {"method": "r²SCAN+rVV10", "program": "our DFT code", "energy_above_hull_meV_per_atom": 148, "magnetic_order": "none"}, "notes_on_the_results": {"notes": ["The basins leave out 2% of the cell, where the density is under 0.001 electrons per bohr³."]}, "run_times": {"this_property": ["Our DFT code, r²SCAN+rVV10 single point with Bader charges (60 atoms, 40 k-points): 65 s on 16 vCPUs (Intel Xeon)."]}}